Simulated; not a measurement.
{"formula": "K4La3NpTe8", "space_group": "R-3m", "property": "relaxed structure and formation energy", "method": {"name": "r²SCAN+rVV10", "program": "dft", "known_error": "On compounds of Pa to Cm in our tests, with or without rVV10, it missed over 50 measured formation enthalpies by 0.07 to 0.08 eV per atom and 147 volumes by 2.2% on average."}, "notes": ["A learned potential took the relaxation's first steps, and DFT finished it. No distortion of lower symmetry was looked for, except any that an order of spins or orbitals brings, so the crystal may be unstable against one.", "The values with spin–orbit coupling rest on a further run, with no atom moved and the spins started along c. All the others leave it out. With Pa to Cm we haven't tested the coupling's effect on the formation energy against measurement, and it can differ much between functionals and between programs.", "The hull is built from a list of measured and predicted phases of these elements, in the same method. Most of those were relaxed by a learned potential and then loosely by DFT, which in a few left the potential's cell as it was.", "In our tests the cohesive energies of Th to Cm missed by up to 1 eV per atom.", "A label such as K1 counts that element's sites, in the structure's order.", "The formation energy is relative to bcc K, double hcp La, α-Np and trigonal Te.", "Our list of phases has no other structure of this formula, so none was compared.", "A partly filled 5f shell has several states in r²SCAN, and a calculation can end in one that is up to 0.1 eV per atom above the lowest, with another gap and another ranking of the magnetic orders.", "The moments on neptunium are the spins alone, without the orbital moment, which opposes the spin and is usually as large or larger. The real moments on neptunium, and their order, may be quite different, or they may vanish.", "Neptunium has no stable isotope, so this crystal is radioactive.", "With moments on an open 5f shell, the gap in r²SCAN+rVV10 was typically one to two thirds of HSE06's in our tests, both without spin–orbit coupling, which may narrow them.", "With spin–orbit coupling a gap in r²SCAN+rVV10 is usually too narrow, so it needn't be nearer the real one than the gap without.", "r²SCAN+rVV10 can choose the wrong magnetic order, or give one to a crystal that really has none."], "caution": "Some of these results are doubtful; see the notes after them.", "values": {"formation_energy_eV_per_atom": -1.666, "energy_above_hull_meV_per_atom": 0, "cohesive_energy_eV_per_atom": 4.25, "band_gap_eV": 1.22, "density_g_per_cm3": 5.0, "volume_Å3_per_atom": 37.99, "magnetic_order": "ferromagnetic", "kind_of_order_is_decided_in_this_method": false, "net_moment_μB_per_formula_unit": 4.0, "formation_energy_with_spin_orbit_eV_per_atom": -1.646, "band_gap_with_spin_orbit_eV": 1.07, "dimensions_of_bonding": 3, "is_polar": false, "nearest_neighbours_Å": {"Np–Te": 3.19, "La–Te": 3.23, "K–Te": 3.51}, "neighbours": {"K1": "6 Te at 3.55 Å [KTe₆ octahedron, angles 83 to 97°]", "K2": "6 Te at 3.51 Å [KTe₆ octahedron, angles 82 to 98°]", "La": "6 Te at 3.23 Å [LaTe₆ octahedron, angles 86 to 94°]", "Np": "6 Te at 3.19 Å [NpTe₆ octahedron]", "Te1": "3 La at 3.23 Å and 3 K at 3.51 Å", "Te2": "1 Np at 3.19 Å, 2 La at 3.23 Å and 3 K (2 at 3.51 and 1 at 3.55 Å)"}, "lowest_mixture_of_other_formulas": [{"formula": "KLaTe2", "space_group": "R-3m", "share_of_atoms": 0.75, "formation_energy_eV_per_atom": -1.745, "structure_is_from": "the Materials Project"}, {"formula": "KNpTe2", "space_group": "R-3m", "share_of_atoms": 0.25, "formation_energy_eV_per_atom": -1.323, "structure_is_from": "Alexandria"}]}, "structure": {"cell": {"a": 9.329, "c": 24.194}, "sites": [["K", "3a", 0, 0, 0], ["K", "9e", 0.5, 0, 0], ["La", "9d", 0.5, 0, 0.5], ["Np", "3b", 0, 0, 0.5], ["Te", "6c", 0, 0, 0.2406], ["Te", "18h", 0.1645, 0.8355, 0.5729]], "relaxed_in": "r²SCAN+rVV10", "before_relaxation": {"source": "a calculated one from the Alexandria database", "space_group": "R-3m", "cell": {"a": 9.378, "c": 24.625}, "sites": [["K", "3a", 0, 0, 0], ["K", "9e", 0.5, 0, 0], ["La", "9d", 0.5, 0, 0.5], ["Np", "3b", 0, 0, 0.5], ["Te", "6c", 0, 0, 0.2391], ["Te", "18h", 0.1636, 0.8364, 0.5712]]}}, "notes_on_the_results": {"notes": ["Through its 6 Te, La shares edges with 4 La and 2 Np. Through its 6 Te, Np shares edges with 6 La. That count leaves out K.", "The magnetic order is undecided, since the states that were compared may fill their orbitals differently.", "Whether the band gap is direct is left open, since the calculated cell is nearly 4 copies of a smaller one, whose bands it folds together."]}, "run_times": {"relaxation_and_ground_state": ["The learned potential PET-OMat, first guess at the structure, which DFT may not use (16 atoms): 11 s on 4 vCPUs (AMD EPYC).", "r²SCAN+rVV10 single point, 3 runs (16 atoms, spin-polarised): from 2.0 min (16 k-points, light settings) to 2.7 min (32 k-points, light settings) on 4 vCPUs (Intel Xeon), summing to 7.4 min.", "r²SCAN+rVV10 single point, 3 runs (32 atoms, spin-polarised, light settings): from 63 s (8 k-points) to 92 s (16 k-points) on 16 vCPUs (Intel Xeon), summing to 3.6 min.", "r²SCAN+rVV10 single point (32 atoms, 32 k-points, spin-polarised): 10 min on 32 vCPUs (Intel Xeon).", "r²SCAN+rVV10 relaxation, 3 runs (spin-polarised): from 89 s (16 atoms, 4×4×4 k-mesh, 2 steps) to 24 min (32 atoms, 32 k-points, 4 steps) on 16 vCPUs (Intel Xeon), summing to 28 min.", "r²SCAN+rVV10 relaxation (32 atoms, 32 k-points, spin-polarised, 4 steps): 30 min on 32 vCPUs (Intel Xeon).", "r²SCAN+rVV10 single point with band energies, 3 runs (16 atoms, spin-polarised): from 59 s (16 k-points, bands at 10 k-points) to 1.9 min (4×4×4 k-mesh, bands at 26 k-points) on 16 vCPUs (Intel Xeon), summing to 4.1 min.", "r²SCAN+rVV10+SOC single point with band energies, 2 runs (16 atoms, 16 k-points): 6.4 min (bands at 10 k-points) and 11 min (with a search for the band edges over many further k-points) on 16 vCPUs (Intel Xeon).", "Together these used 36 vCPU-hours."]}}